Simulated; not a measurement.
{"formula": "CaHfWO6", "space_group": "P-31c", "property": "orbital make-up of the electronic states", "method": {"name": "r²SCAN, with Löwdin's projections of the states", "program": "our DFT code", "known_error": "In our tests on 61 crystals, our DFT code and VASP agreed within 0.05 eV on a centre and 1 point on a share nine times in ten, but another choice of orbitals often changes a share by 10 to 60% of itself, and typically moves a centre by 0.1 eV, or by 0.3 for an early metal's d and 0.7 for a metal's p."}, "notes": ["Our DFT code projects the states on free atoms' orbitals, made orthogonal by Löwdin's method, and our own script averages over energy, so counts and shares are approximate.", "A shell's centre is the mean energy of the middle 80% of its filled states, over all its element's atoms, and its marks are the means around their 10% and 90% points. Its count includes its share of the bonds, so a formally empty shell has one too.", "What a shell has below the lowest energy that is counted, as in the 2s bands of N, O and F, is left out, so its count can be short.", "Energies are from the valence-band top, and states are counted down to −12 eV. A shell may have gaps between its marks, so its centre is a mean and needn't be a level. Weight in a distant band can pull a mark far out, and the centre too.", "The shares of the highest filled and the lowest empty state are means over any states that are degenerate with them. Those within 0.3 eV can differ, since a flatter band nearby can outweigh that state.", "The rest of the states lies in shells that aren't named, such as most elements' outer s, or in no orbital, as between the atoms. Most metals' empty p shells aren't projected on, so their neighbours' counts and shares take in part of that weight.", "The empty d shell of Ca is projected on for the shares, and not for the counts.", "The d shell of Ca is wide enough to take in part of the neighbours' states, so its weight in the filled states can be too high.", "These states are calculated without spin–orbit coupling, which would split Hf 5d and W 5d.", "The remaining notes are on the crystal's structure and ground state.", "In a wide-gap oxide of Ti, V, Nb, Ta, Mo or W, the gap in r²SCAN is typically 0 to 15% below the measured edge of absorption, by our tests."], "structure": {"cell": {"a": 5.313, "c": 9.839}, "sites": [["Ca", "2b", 0, 0, 0], ["Hf", "2c", "1/3", "2/3", 0.25], ["W", "2d", "2/3", "1/3", 0.25], ["O", "12i", 0.0215, 0.3786, 0.6412]], "relaxed_in": "r²SCAN", "starting_structure": "a calculated one from the Alexandria database"}, "values": {"filled_shells": {"Hf 5d": {"electrons_per_atom": 1.7, "centre_eV": -2.95, "lower_mark_eV": -4.4, "upper_mark_eV": -1.0}, "W 5d": {"electrons_per_atom": 3.0, "centre_eV": -4.03, "lower_mark_eV": -4.5, "upper_mark_eV": -2.6}, "O 2p": {"electrons_per_atom": 4.9, "centre_eV": -1.92, "lower_mark_eV": -4.2, "upper_mark_eV": -0.3}}, "shares_within_0.3_eV_of_the_valence_band_top_percent": {"O 2p": 96, "Ca 3d": 1, "Hf 5d": 1, "the rest": 2}, "shares_within_0.3_eV_of_the_conduction_band_bottom_percent": {"W 5d": 62, "O 2p": 25, "Hf 5d": 6, "Ca 3d": 3, "the rest": 5}, "shares_of_the_highest_filled_state_percent": {"O 2p": 98, "the rest": 2}, "shares_of_the_lowest_empty_state_percent": {"W 5d": 69, "O 2p": 17, "Ca 3d": 5, "Hf 5d": 5, "the rest": 4}}, "ground_state": {"method": "r²SCAN", "program": "our DFT code", "energy_above_hull_meV_per_atom": 106, "magnetic_order": "none"}, "run_times": {"this_property": ["Our DFT code, r²SCAN single point with density of states, 2 runs (18 atoms, 108 k-points, 864-point k-mesh for the density of states): 17 to 19 s each on 16 vCPUs (AMD EPYC).", "Of these, the runs added for the analysis of the shells (methods run: r²SCAN) used 4.5 vCPU-minutes.", "Of these, the runs added for the analysis of the band edges (methods run: r²SCAN) used 5.1 vCPU-minutes.", "A calculation may also rest on runs that weren't added for it."]}}